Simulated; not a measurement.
{"formula": "Rh4CuGe2", "space_group": "R-3m", "property": "orbital make-up of the electronic states", "method": {"name": "r²SCAN, with Löwdin's projections of the states", "program": "our DFT code", "known_error": "In our tests on 61 crystals, our DFT code and VASP agreed within 0.05 eV on a centre and 1 point on a share nine times in ten, but another choice of orbitals often changes a share by 10 to 60% of itself, and typically moves a centre by 0.1 eV, or by 0.3 for an early metal's d and 0.7 for a metal's p."}, "notes": ["Our DFT code projects the states on free atoms' orbitals, made orthogonal by Löwdin's method, and our own script averages over energy, so counts and shares are approximate.", "A shell's centre is the mean energy of the middle 80% of its filled states, over all its element's atoms, and its marks are the means around their 10% and 90% points. Its count includes its share of the bonds, so a formally empty shell has one too.", "Energies are from the Fermi level, and states are counted down to −12 eV, or −17 for Ge 4s and Ge 4p. A shell may have gaps between its marks, so its centre is a mean and needn't be a level. Weight in a distant band can pull a mark far out, and the centre too.", "Densities of states are of both spins, and are converged to about 5%, except beside narrow peaks and in dips. Those at the Fermi level are averaged over about 0.1 eV, so beside a steep edge they take in its tail.", "The rest of the states lies in shells that aren't named, such as most elements' outer s, or in no orbital, as between the atoms. Most metals' empty p shells aren't projected on, so their neighbours' counts and shares take in part of that weight."], "values": {"filled_shells": {"Rh 4d": {"electrons_per_atom": 8.4, "centre_eV": -2.48, "lower_mark_eV": -5.0, "upper_mark_eV": -0.7}, "Cu 3d": {"electrons_per_atom": 9.7, "centre_eV": -2.75, "lower_mark_eV": -4.5, "upper_mark_eV": -1.1}, "Ge 4s": {"electrons_per_atom": 1.4, "centre_eV": -9.58, "lower_mark_eV": -10.5, "upper_mark_eV": -4.5}, "Ge 4p": {"electrons_per_atom": 2.7, "centre_eV": -4.26, "lower_mark_eV": -6.1, "upper_mark_eV": -1.6}}, "states_at_the_fermi_level_per_eV_per_atom": 0.45, "mean_states_per_eV_per_atom_in_ranges_from_the_fermi_level": {"−1.5 to 0 eV": 1.21, "−0.3 to 0 eV": 0.49, "0 to 0.3 eV": 0.43, "0 to 1.5 eV": 0.29}, "shares_at_the_fermi_level_percent": {"Rh 4d": 72, "Cu 3d": 10, "Ge 4p": 9, "Ge 4s": 2, "the rest": 7}, "states_at_the_fermi_level_per_eV_per_atom_of_its_element": {"Rh 4d": 0.57, "Cu 3d": 0.31, "Ge 4s": 0.036, "Ge 4p": 0.14}}, "structure": {"cell": {"a": 4.117, "c": 20.215}, "sites": [["Rh", "6c", 0, 0, 0.1258], ["Rh", "6c", 0, 0, 0.3764], ["Cu", "3a", 0, 0, 0], ["Ge", "6c", 0, 0, 0.2473]], "relaxed_in": "r²SCAN", "starting_structure": "a calculated one from the Alexandria database"}, "ground_state": {"method": "r²SCAN", "program": "our DFT code", "energy_above_hull_meV_per_atom": 15, "magnetic_order": "none"}, "notes_on_the_results": {"notes": ["Within 1.5 eV of the Fermi level the density of states, per eV and atom and averaged over about 0.1 eV, is highest (1.78) at −0.65 eV. It stays above half of that from −2.53 to −0.38 eV, which reaches beyond those 1.5 eV. Within 1.5 eV of the Fermi level it is lowest (0.16) at +0.80 eV."]}, "run_times": {"this_property": ["Our DFT code, r²SCAN single point with density of states (7 atoms, 10×10×10 k-mesh, 19×19×19 k-mesh for the density of states): 30 s on 16 vCPUs (AMD EPYC)."]}}